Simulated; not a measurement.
{"formula": "Ge4Te3Se", "space_group": "R3m", "property": "doping limits", "method": {"name": "r²SCAN+rVV10 supercells of the charged native defects, at one k-point, corrected for their size, and set against HSE06's band edges", "program": "VASP 6.6.1, with our DFT code for the band edges and the permittivity, and pydefect 0.10.1 for the correction", "known_error": "Where two crystals' limits differed by 0.75 eV or more, the one with the lower value had reached the higher measured carrier density in 26 of 26 p-type pairs, mostly against three oxides, and 36 of 47 n-type ones, and in wide gaps the limits can be too hopeful by 0.7 eV or more."}, "notes": ["A limit is the Fermi level at which the first of these native defects costs nothing, and says nothing of whether a dopant dissolves or is shallow.", "The remaining notes are on the crystal's structure and ground state.", "The ground state's two gaps alone don't show whether spin–orbit coupling has inverted the bands."], "caution": "The crystal's structure or ground state is in some doubt; see the notes after the results.", "values": {"host_band_gap_eV": 0.48, "p_type_limit_above_valence_band_eV": -0.31, "n_type_limit_below_conduction_band_eV": 0.71, "growth_for_these_limits": "the best for each doping"}, "structure": {"cell": {"a": 8.236, "c": 10.785}, "sites": [["Ge", "3a", 0, 0, 0], ["Ge", "9b", 0.1575, 0.8425, 0.3335], ["Te", "9b", 0.1664, 0.8336, 0.802], ["Se", "3a", 0, 0, 0.4559]], "relaxed_in": "r²SCAN+rVV10", "starting_structure": "an ordered model of a disordered alloy, made by putting other elements into a structure from the Materials Project or the Crystallography Open Database and relaxing it with the learned potential PET-OMat"}, "ground_state": {"method": "r²SCAN+rVV10", "program": "our DFT code", "energy_above_hull_meV_per_atom": 47, "magnetic_order": "none"}, "notes_on_the_results": {"notes": ["The limits are from vacancies of Ge, Te and Se; interstitial Ge, Te and Se; the antisites Se on Ge, Te on Ge, Ge on Se and Ge on Te. Net charges are in brackets, with any spin. With its electrons paired, each is taken at its usual charges. Unpaired electrons are tried where one of those states has a level for them. A listed state needn't be the defect's stable one anywhere in the gap, and at a high charge may include carriers that the host traps beside it. The supercell has 48 atoms, and its images lie 10.2 Å apart. There, at one mean-value k-point, away from Γ, VASP relaxed 28 defect structures with PBEsol, and then, with r²SCAN+rVV10, each defect's best at each charge that it held. A relaxation stops, often at its first step in the second functional, once it is predicted to gain under 4 meV more in the first or 8 meV in the second, and that gain is counted. One that runs out of steps may have up to 50 meV left. The size correction (after Kumagai and Oba) uses a static permittivity of 38 to 106 by axis, from our DFT code's perturbation theory with r²SCAN. That functional gives this crystal a direct gap of only 0.35 eV, so the permittivity is a rough one, from a coarse k-mesh that avoids the points of high symmetry.", "Aligned by the mean electrostatic potential, HSE06's valence-band top lies 0.07 eV below r²SCAN+rVV10's, and its conduction-band bottom 0.09 eV above r²SCAN+rVV10's, whose gap is 0.33 eV with the supercell's settings. These values leave out spin–orbit coupling, which narrows the ground state's gap by 0.06 eV. The chemical potentials are bounded by the crystal's competing phases, calculated in our DFT code with r²SCAN+rVV10 at 0 K. Any lower form of its own formula is ignored. These energies put the crystal 47 meV per atom above its competing phases of other formulas, so it is taken as level with them, which narrows the chemical potentials' range or fixes them.", "p-type limit: −0.31 eV, counted from the valence-band top into the gap, and so inside the band. Only with the Fermi level there would Te on Ge (2+) cost nothing. This is with chemical potentials, counted from the elements at 0 K, of 0.00 eV for Ge, −0.14 eV for Te and −0.48 eV for Se, in equilibrium with elemental Ge, solid GeSe from Alexandria and solid GeTe from Alexandria. The limit depends on how stable solid GeSe really is, for which only a predicted structure was used.", "In that growth, with the Fermi level at the valence-band top, the formation energies, in the order in which the donors would pin it, are 0.61 eV for Te on Ge (2+), 1.08 eV for Se on Ge (2+), 1.35 eV for interstitial Ge (2+), 1.36 eV for the Se vacancy (2+), 1.53 eV for the Te vacancy (2+), 0.86 eV for Te on Ge (+, spin 1/2), 1.23 eV for Se on Ge (+, spin 1/2), 1.42 eV for the Se vacancy (+, spin 1/2) and 1.73 eV for interstitial Ge (+, spin 1/2). Te on Ge (2+) has 6 Te at 2.84 to 3.38 Å, where Ge had 6 Te at 2.79 to 3.19 Å.", "n-type limit: 0.71 eV, counted from the conduction-band bottom into the gap. With the Fermi level there, the Ge vacancy (2−) costs nothing. This is in the same growth.", "In that growth, with the Fermi level at the conduction-band bottom, the formation energies, in the order in which the acceptors would pin it, are −1.42 eV for the Ge vacancy (2−), −0.51 eV for the Se vacancy (3−, spin 1/2), −0.11 eV for Ge on Se (2−), 0.01 eV for the Se vacancy (2−), 0.05 eV for the Te vacancy (3−, spin 1/2), 0.21 eV for the Te vacancy (2−), 0.35 eV for Ge on Te (2−) and 0.67 eV for interstitial Se (2−). For a lower form of interstitial Se (2−) and interstitial Te (2−) there is only a rough estimate from PBEsol, by which each would pin the Fermi level later. Around the Ge vacancy (2−), its nearest Se (at first 2.61 Å away) moves about 0.25 Å outwards, and its 4 nearest Te (at first 2.84 to 3.15 Å away) move about 0.05 Å inwards.", "The Te vacancy (+), interstitial Ge (4+) and interstitial Ge (3+) are left out, since each doesn't hold that charge here, and takes electrons from the valence band or from distant atoms. Whether a defect holds a charge was tested only in PBEsol or r²SCAN, so a state that is left out might be held with the Fermi level between r²SCAN's band edge and HSE06's. The p-type limit lies beyond r²SCAN's own band edge, so such a state could pin the Fermi level sooner. A hole or an electron in a wide orbital that is made of a band's own states is taken to move with that band's edge from r²SCAN to HSE06. The formation energies above include that change, which is 0.14 eV for the Se vacancy (2+), 0.07 eV for the Se vacancy (+, spin 1/2), 0.14 eV for Se on Ge (2+), 0.07 eV for Se on Ge (+, spin 1/2), 0.07 eV for the Se vacancy (3−, spin 1/2) and 0.07 eV for the Te vacancy (3−, spin 1/2).", "The remaining notes are on the crystal's structure and ground state.", "In r²SCAN+rVV10, a gap as narrow as this crystal's is often half the real one, or less."]}, "run_times": {"this_property": ["Our DFT code, r²SCAN single point, 2 runs (8 atoms): 6 s (54 k-points) and 7 s (196 k-points) on 4 vCPUs (AMD EPYC).", "Our DFT code, r²SCAN single point with band energies, 4 runs (8 atoms, 108 k-points): from 9 s (bands at 28 k-points) to 20 s (bands at 101 k-points) on 4 vCPUs (AMD EPYC), summing to 49 s.", "Our DFT code, HSE06 single point with band energies (8 atoms, 80 k-points, bands at 3 k-points): 69 s on 16 vCPUs (AMD EPYC).", "Our DFT code, r²SCAN DFPT permittivity and Born charges with their ground state (8 atoms, 50 k-points): 2.4 min on 4 vCPUs (AMD EPYC).", "Our DFT code, r²SCAN DFPT Γ-point phonons with their ground state (8 atoms, 50 k-points): 22 s on 16 vCPUs (AMD EPYC).", "pydefect, finite-size charge corrections, 45 runs: 2 to 3 s each on 4 vCPUs, summing to 94 s.", "Its runs, timed or not, include those on the perfect crystal, and any on an element, but not those behind its hull of competing phases."]}}